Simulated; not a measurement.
{"formula": "Ag5AuGa2", "space_group": "Immm", "property": "relaxed structure and formation energy", "method": {"name": "r²SCAN", "program": "dft", "known_error": "On alloys and other crystals with few anions or none in our tests, it missed measured formation enthalpies by 0.05 eV per atom and volumes by 1.5% on average. Its competing phases and elements may have used any of our builds. Put on one zero, their energies agreed within 0.13 meV per atom in nine of ten, but about one magnetic run in fifty ended in another state."}, "notes": ["A learned potential took the relaxation's first steps, and DFT finished it. No distortion of lower symmetry was looked for, except any that an order of spins or orbitals brings, so the crystal may be unstable against one.", "The values with spin–orbit coupling rest on a further run, with no atom moved. All the others leave it out.", "The hull is built from a list of measured and predicted phases of these elements, in the same method. Most of those were relaxed by a learned potential and then loosely by DFT, which in a few left the potential's cell as it was.", "In our tests the cohesive energies of 22 transition metals missed by 0.4 eV per atom on average, and a compound carries its elements' errors in proportion.", "The states at the Fermi level are averaged over about 0.1 eV.", "A label such as Ag1 counts that element's sites, in the structure's order.", "The formation energy is relative to fcc Ag, fcc Au and α-Ga.", "Our list of phases has no other structure of this formula, so none was compared."], "values": {"formation_energy_eV_per_atom": -0.005, "energy_above_hull_meV_per_atom": 79, "cohesive_energy_eV_per_atom": 2.94, "band_gap_eV": 0.0, "states_at_fermi_level_per_eV_per_atom": 0.29, "unenhanced_sommerfeld_coefficient_mJ_per_K2_per_mol_of_atoms": 0.68, "density_g_per_cm3": 10.68, "volume_Å3_per_atom": 17.02, "magnetic_order": "none", "formation_energy_with_spin_orbit_eV_per_atom": -0.005, "band_gap_with_spin_orbit_eV": 0.0, "states_at_fermi_level_with_spin_orbit_per_eV_per_atom": 0.29, "dimensions_of_bonding": 3, "is_polar": false, "nearest_neighbours_Å": {"Ag–Ga": 2.65, "Au–Ga": 2.87}, "neighbours": {"Ag1": "2 Ga at 2.75 Å and 10 Ag (8 at 2.89 and 2 at 2.90 Å) [cuboctahedron]", "Ag2": "3 Ga (1 at 2.65 and 2 at 2.88 Å), 7 Ag at 2.77 to 2.90 Å and 2 Au at 3.13 Å [anticuboctahedron]", "Au": "4 Ga at 2.87 Å, 2 Au at 2.90 Å and 8 Ag at 3.13 Å", "Ga": "7 Ag (2 at 2.65, 1 at 2.75 and 4 at 2.88 Å), 2 Au at 2.87 Å and 2 Ga at 2.90 Å"}, "lowest_mixture_of_other_formulas": [{"formula": "Ag", "share_of_atoms": 0.625}, {"formula": "AuGa2", "space_group": "Fm-3m", "share_of_atoms": 0.375, "formation_energy_eV_per_atom": -0.225, "structure_is_from": "the Materials Project"}], "energy_above_that_mixture_meV_per_atom": 79}, "structure": {"cell": {"a": 2.898, "b": 8.977, "c": 10.465}, "sites": [["Ag", "2a", 0, 0, 0], ["Ag", "8l", 0, 0.2685, 0.3676], ["Au", "2d", 0.5, 0, 0.5], ["Ga", "4i", 0, 0, 0.2628]], "relaxed_in": "r²SCAN", "before_relaxation": {"source": "a calculated one from the Alexandria database", "space_group": "Immm", "cell": {"a": 2.9, "b": 9.099, "c": 10.679}, "sites": [["Ag", "2a", 0, 0, 0], ["Ag", "8l", 0, 0.2655, 0.3684], ["Au", "2d", 0.5, 0, 0.5], ["Ga", "4i", 0, 0, 0.2596]]}}, "notes_on_the_results": {"notes": ["No lower state came from starting with parallel spins."]}, "run_times": {"relaxation_and_ground_state": ["The learned potential PET-MAD, first guess at the structure, which DFT may not use (8 atoms): 18 s on 4 vCPUs (AMD EPYC).", "r²SCAN single point, 5 runs (8 atoms): from 10 s (240 k-points, light settings) to 21 s (648 k-points) on 4 vCPUs (AMD EPYC), summing to 75 s.", "r²SCAN relaxation, 2 runs (8 atoms): 10 s (324 k-points, 5 steps) and 14 s (648 k-points, 4 steps) on 16 vCPUs (AMD EPYC).", "r²SCAN single point with band energies (8 atoms, 375 k-points, bands at 259 k-points): 13 s on 16 vCPUs (AMD EPYC).", "r²SCAN single point with density of states (8 atoms, 180 k-points, 1,440-point k-mesh for the density of states): 11 s on 16 vCPUs (AMD EPYC).", "r²SCAN+SOC single point with density of states (8 atoms, 180 k-points, 1,440-point k-mesh for the density of states): 30 s on 16 vCPUs (AMD EPYC).", "Together these used 27 vCPU-minutes."]}}